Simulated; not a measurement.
{"formula": "LaCo2GaC", "space_group": "Cmcm", "property": "plasma frequency and Fermi velocity", "method": {"name": "r²SCAN", "program": "The DFT code and BoltzTraP2 26.3.1", "known_error": "In our tests on 28 metals, its plasma frequencies missed the measured ones by 13% in the median and were mostly too high, most of all in the magnets Fe and FeSn, at 1.7 and 2.6 times the measured."}, "notes": ["BoltzTraP2 interpolated the bands from 816 irreducible k-points. The sums over the Fermi surface are at 300 K, without spin–orbit coupling. The plasma frequency is Drude's, unscreened. All electrons are taken to have one mean free path λ, which isn't calculated. Correlations that make electrons heavier are left out.", "These are the figures of the magnetic order that is given, and can change much with that order.", "The remaining notes are on the crystal's structure and ground state.", "r²SCAN puts the magnetic metals Cr, Fe and Co too low in energy beside many of their compounds, so one that has been made can seem unstable, most of all where that element is among its competing phases.", "r²SCAN can give a metal moments that are too large, or that the real one lacks, and can choose the wrong order."], "values": {"plasma_frequency_eV": 2.12, "rms_fermi_velocity_1e5_m_per_s": 1.98, "resistivity_times_mean_free_path_1e-16_ohm_m2": 24.6, "lowest_plasma_frequency_eV": 1.78, "highest_plasma_frequency_eV": 2.55, "resistivity_times_mean_free_path_along_best_axis_1e-16_ohm_m2": 18.9, "resistivity_times_mean_free_path_along_worst_axis_1e-16_ohm_m2": 30.9}, "structure": {"cell": {"a": 4.116, "b": 10.789, "c": 6.831}, "sites": [["La", "4c", 0, 0.4408, 0.25], ["Co", "8f", 0, 0.1576, 0.0692], ["Ga", "4c", 0, 0.7257, 0.25], ["C", "4a", 0, 0, 0]], "relaxed_in": "r²SCAN", "starting_structure": "a calculated one from the Alexandria database"}, "ground_state": {"method": "r²SCAN", "program": "dft", "energy_above_hull_meV_per_atom": 136, "magnetic_order": "antiferromagnetic"}, "notes_on_the_results": {"notes": ["The plasma frequency is 2.55 eV along c, 1.97 along b and 1.78 along a, with a root mean square of 2.12. On their own k-mesh, these sums have 0.67 states per eV and atom at the Fermi level.", "The resistivity times λ is 18.9 × 10⁻¹⁶ Ω m² along c, 27.3 along b and 30.9 along a, with a harmonic mean of 24.6."]}, "run_times": {"this_property": ["r²SCAN single point with band energies, 9 runs (20 atoms, 336 k-points, spin-polarised): from 33 s (bands at 54 k-points) to 1.9 min (bands at 320 k-points) on 16 vCPUs (AMD EPYC), summing to 12 min.", "BoltzTraP2, band interpolation and Boltzmann transport, 4 runs (20 atoms, 20 bands): from 4 s (54 irreducible k-points) to 7 s (816 irreducible k-points) on 4 vCPUs (AMD EPYC), summing to 20 s.", "Together these used 3.1 vCPU-hours."]}}